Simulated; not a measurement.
{"formula": "K2Cr2AsSe6", "space_group": "C2/m", "property": "orbital make-up of the electronic states", "method": {"name": "r²SCAN+rVV10, with Löwdin's projections of the states", "program": "our DFT code", "known_error": "In our tests on 61 crystals, our DFT code and VASP agreed within 0.05 eV on a centre and 1 point on a share nine times in ten, but another choice of orbitals often changes a share by 10 to 60% of itself, and typically moves a centre by 0.1 eV, or by 0.3 for an early metal's d and 0.7 for a metal's p."}, "notes": ["Our DFT code projects the states on free atoms' orbitals, made orthogonal by Löwdin's method, and our own script averages over energy, so counts and shares are approximate.", "A shell's centre is the mean energy of the middle 80% of its filled states, over all its element's atoms, and its marks are the means around their 10% and 90% points. Its count includes its share of the bonds, so a formally empty shell has one too.", "Energies are from the valence-band top, and states are counted down to −17 eV. A shell may have gaps between its marks, so its centre is a mean and needn't be a level. Weight in a distant band can pull a mark far out, and the centre too.", "The shares of the highest filled and the lowest empty state are means over any states that are degenerate with them. Those within 0.3 eV can differ, since a flatter band nearby can outweigh that state.", "The rest of the states lies in shells that aren't named, such as most elements' outer s, or in no orbital, as between the atoms. Most metals' empty p shells aren't projected on, so their neighbours' counts and shares take in part of that weight.", "These states are calculated without spin–orbit coupling, which would split Se 4p.", "The remaining notes are on the crystal's structure and ground state.", "Without a U, the gap in r²SCAN+rVV10 of a compound with moments on an open d shell can be several times too narrow.", "r²SCAN+rVV10 can choose the wrong magnetic order, or give one to a crystal that really has none."], "caution": "The crystal's structure or ground state is in some doubt; see the notes after the results.", "values": {"filled_shells": {"K 3p": {"electrons_per_atom": 6.0, "centre_eV": -14.2, "lower_mark_eV": -14.4, "upper_mark_eV": -13.9}, "Cr 3d": {"electrons_per_atom": 4.7, "centre_eV": -2.08, "lower_mark_eV": -4.5, "upper_mark_eV": -0.9}, "As 4s": {"electrons_per_atom": 1.8, "centre_eV": -10.64, "lower_mark_eV": -14.6, "upper_mark_eV": -2.9}, "As 4p": {"electrons_per_atom": 2.7, "centre_eV": null, "lower_mark_eV": null, "upper_mark_eV": -2.1}, "Se 4p": {"electrons_per_atom": 4.7, "centre_eV": -2.55, "lower_mark_eV": -4.7, "upper_mark_eV": -0.8}}, "shares_within_0.3_eV_of_the_valence_band_top_percent": {"Se 4p": 75, "As 4s": 13, "Cr 3d": 9, "As 4p": 1, "the rest": 3}, "shares_within_0.3_eV_of_the_conduction_band_bottom_percent": {"Se 4p": 65, "Cr 3d": 16, "As 4s": 14, "the rest": 6}, "shares_of_the_highest_filled_state_percent": {"Se 4p": 77, "As 4s": 13, "Cr 3d": 7, "the rest": 3}, "shares_of_the_lowest_empty_state_percent": {"Se 4p": 62, "Cr 3d": 18, "As 4s": 13, "the rest": 6}, "other_spins_edge_below_the_valence_band_top_eV": 0.25, "other_spins_edge_above_the_conduction_band_bottom_eV": 1.75, "top_and_bottom_have_opposite_spins": true}, "structure": {"cell": {"a": 6.457, "b": 11.226, "c": 7.914, "beta": 105.44}, "sites": [["K", "4g", 0, 0.1645, 0], ["Cr", "4h", 0, 0.3326, 0.5], ["As", "2c", 0, 0, 0.5], ["Se", "4i", 0.2851, 0, 0.3181], ["Se", "8j", 0.2309, 0.1703, 0.6811]], "relaxed_in": "r²SCAN+rVV10", "starting_structure": "a calculated one from the Alexandria database"}, "ground_state": {"method": "r²SCAN+rVV10", "program": "our DFT code", "energy_above_hull_meV_per_atom": 13, "magnetic_order": "ferromagnetic", "kind_of_order_is_decided_in_this_method": false}, "notes_on_the_results": {"notes": ["Part of As 4p lies far down, among the s bands, which pull its lower mark down to −12.7 eV, and can pull its centre too, which comes out at −5.11 eV, so neither is given as a value.", "The highest energy at which K 3p holds most of the states is −13.87 eV, and the next band begins 0.30 eV above that.", "The remaining notes are on the crystal's structure and ground state.", "The magnetic order is undecided, since the lowest states are too close to rank with confidence."]}, "run_times": {"this_property": ["Our DFT code, r²SCAN+rVV10 single point with density of states (11 atoms, 144 k-points, 800-point k-mesh for the density of states, spin-polarised): 1.7 min on 16 vCPUs (Intel Xeon)."]}}